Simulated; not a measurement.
{"formula": "LaAu2Sn", "space_group": "Fm-3m", "property": "optical response and colour of a metal", "method": {"name": "r²SCAN", "program": "dft", "known_error": "In our tests on 21 metals, its reflectance near 633 nm missed the measured one by 4 percentage points in the median, but by 19 to 28 in copper, TiN and AuAl₂, and in an earlier test by 38 in VN."}, "notes": ["The spectrum is that of independent particles, without local fields or spin–orbit coupling. The free electrons' damping isn't calculated, but taken as 0.1 eV. The transitions between bands are smeared by 0.1 eV, and their lifetimes, which would smooth peaks and dips, are left out.", "A reflectance is a flat surface's at normal incidence, and the colour is that of its mirror reflection in daylight. They and ε are means over polarisations. The film is free-standing and has that mean ε, and the sunlight is AM1.5G. The sphere is far smaller than the wavelength, and a value for a range is a mean over photon energy. The dip is the lowest clear local minimum from 390 to 750 nm, and its place is only rough.", "r²SCAN puts the filled d bands of Au too high, so any transitions from them begin too low, in a true metal by some tenths of an eV. r²SCAN misplaces the f levels of La, so the transitions from or to them are unreliable.", "The lowest plasmon is taken as the first energy at which ε₁ rises through zero with an ε₂ under 2, or under 5 if that zero is sharp. The strongest peak of energy loss can lie far higher. Over 8 eV ε₁ often grazes zero, so the plasmon can be many eV wide, and another zero could have counted. Its energy hasn't been tested against measurement."], "structure": {"cell": {"a": 7.225}, "sites": [["La", "4a", 0, 0, 0], ["Au", "8c", 0.25, 0.25, 0.25], ["Sn", "4b", 0.5, 0.5, 0.5]], "relaxed_in": "r²SCAN", "starting_structure": "a calculated one from the Materials Project"}, "values": {"unscreened_plasma_energy_of_free_electrons_eV": 6.23, "lowest_plasmon_eV": 12.43, "interband_onset_eV": null, "reflectance_percent": {"450 nm": 37, "550 nm": 62, "633 nm": 68, "650 nm": 69}, "permittivity_at_633_nm": {"ε1": -10, "ε2": 10}, "dip_in_reflectance": {"wavelength_nm": 440, "reflectance_percent": 37}, "interband_ε2": {"0.5 eV": 49, "0.75 eV": 44, "1 eV": 44, "1.25 eV": 37, "1.5 eV": 16, "2 eV": 9.9, "3 eV": 9.1, "5 eV": 7.2}, "plasmonic_quality_−ε1/ε2_at_633_nm": 0.96, "colour_CIELAB": {"L*": 82, "a*": 1, "b*": 23, "C*": 23}, "sunlight_absorbed_by_an_opaque_piece_percent": 31, "daylight_through_a_10_nm_film_percent": 43, "absorption_of_a_small_sphere_in_water_um2_per_um3": {"400 to 700 nm": 26, "700 to 1350 nm": 3.2}, "mean_interband_ε2_from_800_to_2500_nm": 40}, "ground_state": {"method": "r²SCAN", "program": "dft", "energy_above_hull_meV_per_atom": 42, "magnetic_order": "none"}, "notes_on_the_results": {"notes": ["The mean ε₁ first rises through zero at 2.73 eV, but with an ε₂ of 7.6 that is too damped to count as a plasmon. The lowest zero that is sharp, or has little loss, is the plasmon at 12.43 eV.", "Up to 8 eV, the mean ε₂ of the transitions between bands has local peaks of 60 at 0.6 eV, 11 at 3.7 eV and 6.9 at 7.2 eV. It is already over 1 at 0.3 eV, the lowest energy that is looked at, so no onset is given. A clear window, in which it stays under 1 just above the plasmon, is looked for only where the plasmon lies under 5 eV.", "Between 0.5 and 5 eV, a small sphere of it in water absorbs with its most prominent peak at 2.45 eV, where its cross-section for each volume is 38 μm² per μm³ and ε is −3.2 + 6.9i. By 5 eV that cross-section has risen further, to 69. The sphere's plasmon needs ε₁ near −3.5 and a small ε₂.", "The remaining notes are on the crystal's structure and ground state.", "Another structure of this formula, one from OQMD in space group P6_3/mmc, lies 41 meV per atom below the crystal."]}, "run_times": {"this_property": ["r²SCAN single point with independent-particle optics (4 atoms, 9×9×9 k-mesh, 72 bands, k·p interpolation between the k-points): 35 s on 4 vCPUs (Intel Xeon)."]}}